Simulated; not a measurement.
{"step": "Ir(CH2CHCH2)* → Ir* + CH2CHCH2*", "covered_by": "Si*, 24 in the cell, or 15.3 a nm²", "face": "IrSi(011)", "about": "Part of a network of reactions for the thermal atomic layer deposition of IrSi on itself. The slab was cut from the crystal at rev-vdW-DF2's lattice (a = 5.556, b = 3.295, c = 6.265 Å), and is 7.4 Å thick, with its lowest 50% of atoms held and Si outermost. In rev-vdW-DF2 it had the lowest surface energy, by only 1 to 3%, of 38 endings of 9 low-index faces that aren't polar, each in its smallest cell, at chemical potentials midway between those of the film's equilibria with its two neighbouring solids. In rev-vdW-DF2's tests of this slab with Cl, CO and an adatom, a finer k-mesh than the energies' moved an energy of adsorption by up to 0.03 eV (1.6%), and more held layers by 0.07 eV (4.1%), where the percentages are of those energies' mean size.", "method": "Plane-wave PAW DFT in our DFT code. rev-vdW-DF2 made the structures and vibrations, from starts that learned potentials proposed, and r²SCAN+rVV10, optB88-vdW and RPBE are single points on those structures. optB88-vdW is close kin to rev-vdW-DF2, so their agreement shows little. RPBE has no dispersion, so it binds large fragments too weakly, to the slab and to each other. A star marks what is adsorbed. Energies are electronic, with no zero-point energy unless they say so. PET-MAD ran with D3 dispersion. The slab is Ir48Si48, with its lowest 48 atoms held, in a cell of 1.57 nm² by 27.5 Å, with a dipole correction. Its k-mesh is 2×2 shifted for structures and 2×2 shifted for energies, which are extrapolated from a Gaussian smearing of 0.2 eV. Each energy had a search for lower electronic states. rev-vdW-DF2's also tested for a magnet, and the other methods have spin only where it found one. In a bond or a structure the slab's atoms are marked (s) and the layer's (l), and z is from the slab's highest atom under the layer alone. Atoms count as bonded within 1.22 times the sum of their covalent radii plus 0.1 Å, and hollows of different stacking aren't told apart. Wavenumbers are with the slab held still, so by the reduced mass the stretch of a bond to one of its atoms is too low, by up to about half where that atom is much the lighter. The layer is held still too, so the stretch of a heavy atom's bond to one of its light atoms can be several times too low. The layer serves as the surface. Its atoms stay near their places in the lowest arrangement found in which all touch the slab, and none of the slab's moves by over about 1.8 Å. Each energy is taken against that layer alone. Whatever the equation names is added to the whole layer. Whether such a layer would form, or last at a process's temperature, isn't tested here. Each reactant and product is at its lowest found, in a cell of its own with the whole layer.", "the_layer_alone_in_rev-vdW-DF2": {"copies_by_their_bonds": {"Si to 2 Ir and 1 Si": 7, "Si to 1 Si": 7, "Si to 1 Ir and 1 Si": 6, "Si to 1 Ir and 2 Si": 3, "Si to 2 Ir": 1}, "contacts_of_bonding_length_between_copies": {"Si–Si": 36}}, "search": "The learned potential PET-MAD began 32 scans, and refined the lowest. Another search began from a low pose of Ir(CH2CHCH2)* that DFT had relaxed. DFT tried only the lowest few paths, and a lower one may exist. Moves between sites are taken to be faster than the step.", "known_errors": ["Against 15 barriers of small molecules on Ru, Rh, Ir and NiAl, derived from measurements (three are those of functionals that match molecular beams, one of them RPBE), the mean absolute error was 0.41 eV (46% of the mean size) in rev-vdW-DF2, 0.50 (55%) in r²SCAN+rVV10, 0.35 (39%) in optB88-vdW and 0.16 (18%) in RPBE. On average rev-vdW-DF2 put the 7 from the gas 0.56 eV (77%) too low, the 5 splittings on the surface 0.29 eV (31%) too low and the 3 recombinations 0.28 eV (22%) too high. In rev-vdW-DF2, 29 differences between them of over 0.2 eV (0.87 on average) were 58% off, and 86% had the right sign. So rev-vdW-DF2 missed our pass mark (0.2 eV and 25%, with differences under 50% off and 85% right in sign). RPBE met it. Trends between faces are barely tested. No measured case had a halogen, a precursor or a large ligand, or was on Mo or a silicide.", "In all 26 whole reactions that were checked against tabulated enthalpies (of metal halides, carbonyls and RuO₄), all four methods put the way from the gaseous precursor to the film too far uphill, by a mean 1.6 to 1.9 eV a molecule (47% to 57% of the mean size). Their spread doesn't show this error, and how it's shared among the steps is unknown.", "That check is of clean faces. Among spectators only two values were checked, water's binding among O on Ru and CO's barrier to burning among O on Rh (with 0.44 of a layer, against the measured 0.5), and the mean absolute error was 0.18 eV (20% of the mean size) in rev-vdW-DF2, 0.33 (37%) in r²SCAN+rVV10, 0.18 (21%) in optB88-vdW and 0.27 (30%) in RPBE. These are too few for a pass.", "A lower arrangement may exist. A fragment that is no step's reactant has seldom had such a start.", "Of 161 random states and tops on covered faces, a search twice as long from another seed found one lower by over 0.1 eV for 29 (18%), by 1.12 eV at most, and only a higher one for 25. It found one for 1 of the 2 that had none.", "In 14 random cases with no spin in the narrower cells, VASP's r²SCAN+rVV10 gave the saddles' heights over their two ends within 0.008 eV of this program's on average (1.0% of their mean size), and 0.04 eV at worst."], "outcome": "In DFT a rough band between a minimum of the reactants and one of the products showed no saddle above both, so the top is the highest minimum on it.", "top_above_the_reactants_eV": {"covered": {"rev-vdW-DF2": 0.6, "r²SCAN+rVV10": 0.72, "optB88-vdW": 0.49, "RPBE": 0.33, "range": "0.39 eV, 73% of their mean size (0.23 eV without RPBE)"}}, "top_above_the_products_eV": {"covered": {"rev-vdW-DF2": 0.23, "r²SCAN+rVV10": 0.37, "optB88-vdW": 0.29, "RPBE": -0.12, "range": "0.49 eV, 194% of their mean size (0.14 eV without RPBE)"}}, "reaction_energy_eV": {"covered": {"rev-vdW-DF2": 0.37, "r²SCAN+rVV10": 0.35, "optB88-vdW": 0.2, "RPBE": 0.44, "range": "0.24 eV, 71% of their mean size (0.17 eV without RPBE)", "signs": "agree"}, "clean": {"rev-vdW-DF2": 0.71, "r²SCAN+rVV10": 0.74, "optB88-vdW": 0.67, "RPBE": 0.91}}, "rates": {"about": "By transition-state theory, at kT/h over the highest in free energy of the top and the two sides, with no tunnelling, diffusion or count of equivalent paths. Where two fragments meet, a constant is per site, and is to be multiplied by both coverages. The adsorbate's atoms vibrate harmonically on a rigid slab, with imaginary modes and those under 50 cm⁻¹ raised to that, which understates the entropy of what is loosely bound. They leave out the layer's own vibrations and the entropy of its arrangements.", "°C": [200, 300, 400], "forward": {"rev-vdW-DF2_zero_point_change_to_the_top_eV": -0.03, "rev-vdW-DF2_prefactor_over_the_top_at_300_°C_per_s": "2.4e+14", "log10_rate_constant_per_s": {"rev-vdW-DF2": [8.1, 9.3, 9.9], "r²SCAN+rVV10": [6.9, 8.3, 9.3], "optB88-vdW": [9.3, 10.3, 11.0], "RPBE": [7.9, 8.8, 9.4], "range": [2.4, 2.0, 1.7], "range_without_RPBE": [2.4, 2.0, 1.7]}}, "backward": {"rev-vdW-DF2_zero_point_change_to_the_top_eV": -0.01, "rev-vdW-DF2_prefactor_over_the_top_at_300_°C_per_s": "8.0e+14", "log10_rate_constant_per_s": {"rev-vdW-DF2": [12.4, 13.0, 13.1], "r²SCAN+rVV10": [11.0, 11.8, 12.4], "optB88-vdW": [11.8, 12.5, 13.0], "RPBE": [13.0, 13.1, 13.1], "range": [2.0, 1.3, 0.7], "range_without_RPBE": [1.4, 1.2, 0.7]}}}, "in_rev-vdW-DF2": {"apart": {"Ir(CH2CHCH2)*": "Ir to 1 Ir and 6 Si; C to 1 Si", "Ir*": "Ir to 6 Si", "CH2CHCH2*": "C to 1 Si (×3)"}, "along_the_path": {"before": {"eV_against_the_top_on_the_structures_mesh": -0.58, "parting_Ir1–C7_Å": 2.25, "bonded": "Ir to 1 Ir and 6 Si; C to 1 Si"}, "top": {"eV_against_the_top_on_the_structures_mesh": 0.0, "parting_Ir1–C7_Å": 4.13, "bonded": "Ir to 1 Ir and 6 Si; C to 1 Si"}, "after": {"eV_against_the_top_on_the_structures_mesh": 0.0, "parting_Ir1–C7_Å": 4.13, "bonded": "Ir to 1 Ir and 6 Si; C to 1 Si"}}, "at_the_top": {"bonds_to_the_slab_Å": {"Ir1–Si(s)": [2.35], "Ir1–Si(l)": [2.42, 2.43, 2.44, 2.48, 2.48], "Ir1–Ir(s)": [2.99], "C2–Si(l)": [1.92]}, "own_bonds_Å": {"C2–H3": 1.1, "C2–H4": 1.1, "C2–C5": 1.5, "C5–H6": 1.1, "C5–C7": 1.34, "C7–H8": 1.09, "C7–H9": 1.09}, "bader_charge_e": -2.06, "bader_charges_e": {"Ir1": -1.45, "C2": -0.63, "H3": 0.02, "H4": 0.03, "C5": -0.04, "H6": 0.01, "C7": -0.05, "H8": 0.02, "H9": 0.03}, "work_function_eV": {"the_layer_alone": 4.74, "with_it": 4.79}, "wavenumbers_cm-1": "27 49 103 120 130 145 154 207 404 462 673 731 890 914 978 995 1091 1168 1288 1384 1407 1622 2938 2992 3037 3041 3129", "structure_Å": "Ir1 0.00 0.00 1.70; C2 -2.02 1.65 4.39; H3 -3.00 2.14 4.56; H4 -2.06 0.63 4.80; C5 -0.88 2.44 4.95; H6 -1.02 3.53 4.98; C7 0.29 1.93 5.34; H8 0.47 0.85 5.32; H9 1.09 2.56 5.71; Ir(s) -0.72 -1.00 -1.03; Si(s) -0.53 1.28 -0.19; Si(l) -2.10 -1.16 2.09; Si(l) 0.37 -2.30 1.03; Si(l) -1.75 1.51 2.49; Si(l) 2.32 -0.75 1.23; Si(l) 1.81 1.57 1.04"}}, "notes": ["Where a top lies below the reactants or the products, the barrier is only the rise to the higher of those."], "doubts": ["Some of these results are doubtful; see the notes after them."], "notes_on_the_results": {"doubts": ["Ir(CH2CHCH2)* moves an atom of the slab or the layer by 1.53 Å, so it doesn't simply lie on the face as that was cut.", "In rev-vdW-DF2 1 of 7 starts of Ir(CH2CHCH2)* didn't stay as they were. The lowest of those moved an atom of the surface by 1.7 Å, 0.94 eV above the given state.", "Ir* moves an atom of the slab or the layer by 1.0 Å, so it doesn't simply lie on the face as that was cut.", "In rev-vdW-DF2 1 of 4 starts of Ir* didn't stay as they were. The lowest of those moved an atom of the surface by 1.6 Å, 0.26 eV below the given state, which may be short-lived.", "CH2CHCH2* moves an atom of the slab or the layer by 0.96 Å, so it doesn't simply lie on the face as that was cut.", "In rev-vdW-DF2 1 of 3 starts of CH2CHCH2* didn't stay as they were. The lowest of those moved an atom of the surface by 1.9 Å, 0.96 eV above the given state.", "The top moves an atom of the slab or the layer by 1.41 Å, so it doesn't simply lie on the face as that was cut.", "The layer itself may not last. In rev-vdW-DF2 a structure of it in which a copy rose out of contact with the slab lay 0.23 eV lower, and was set aside.", "The clean face's top moves an atom of the slab by 0.9 Å, so it doesn't simply lie on the face as that was cut.", "Another path has a saddle in rev-vdW-DF2, at +0.24 eV from this top."]}, "run_times": ["a search for a fragment's layers with the learned potential PET-MAD (132 atoms): 5,184 s on 16 vCPUs (AMD EPYC).", "anneals by molecular dynamics, and relaxations with a learned potential, and not DFT (120 atoms): 86 s on one shared H100.", "relaxations with a learned potential, and not DFT (120 atoms): 2 s on one shared H100.", "rev-vdW-DF2 relaxation of a slab in our DFT code, 5 runs (120 atoms): 141 to 510 s each on 16 vCPUs (AMD EPYC, Intel Xeon).", "rev-vdW-DF2 single point on a slab in our DFT code, with a search for lower electronic states, 4 runs (120 to 129 atoms): 59 to 705 s each on 16 vCPUs (AMD EPYC, Intel Xeon).", "a search for a fragment's poses with the learned potential PET-MAD (129 atoms): 1,106 s on 16 vCPUs (AMD EPYC).", "a search for a step's saddles with the learned potential PET-MAD, 2 runs (129 atoms): 2,006 to 2,248 s each on 16 vCPUs (AMD EPYC, Intel Xeon).", "rev-vdW-DF2 search for a saddle and its ends in our DFT code, with the learned potential PET-MAD choosing the steps, 2 runs (129 atoms): 1,763 to 4,127 s each on 16 vCPUs (Intel Xeon).", "r²SCAN+rVV10 single point on a slab in our DFT code, with a search for lower electronic states, 2 runs (120 to 129 atoms): 219 to 239 s each on 16 vCPUs (AMD EPYC).", "optB88-vdW single point on a slab in our DFT code, with a search for lower electronic states, 2 runs (120 to 129 atoms): 71 to 94 s each on 16 vCPUs (Intel Xeon).", "RPBE single point on a slab in our DFT code, with a search for lower electronic states, 2 runs (120 to 129 atoms): 74 to 157 s each on 16 vCPUs (Intel Xeon).", "rev-vdW-DF2 force constants of an adsorbate by finite differences in our DFT code, 2 runs (129 atoms): 802 to 959 s each on 16 vCPUs (AMD EPYC, Intel Xeon)."]}